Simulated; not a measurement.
{"formula": "MoN", "space_group": "P6_3/mmc", "property": "vacancy", "of": {"defect": "N vacancy", "charge": 0}, "method": {"name": "r²SCAN supercell, relaxed in a fixed cell", "program": "dft", "known_error": "In 25 pure metals the vacancy's energy was 0.3 eV from the measured one on average and up to 1.1 eV off; no alloy or metallic compound was checked, and of magnetic compounds only two oxides, whose O vacancies were 0.3 and 0.9 eV too high."}, "notes": ["It is in a supercell of 64 atoms that repeats every 9.4 Å.", "In the compound the chemical potential of N is at most its element's, and wherever it is lower, the vacancy costs less by as much.", "The remaining notes are on the crystal's structure and ground state.", "A measured crystal that otherwise matches it is reported with a distortion to a lower symmetry, which the calculated one lacks."], "caution": "Some of these results are doubtful; see the notes after them.", "values": {"formation_energy_with_its_atom_put_in_its_element_eV": 1.68, "element_as": "N₂ molecules", "change_of_net_moment_muB": 0.0}, "structure": {"cell": {"a": 2.847, "c": 5.673}, "sites": [["Mo", "2a", 0, 0, 0], ["N", "2c", "1/3", "2/3", 0.25]], "relaxed_in": "r²SCAN", "starting_structure": "a calculated one from the Materials Project"}, "ground_state": {"method": "r²SCAN", "program": "dft", "energy_above_hull_meV_per_atom": 60, "magnetic_order": "none"}, "notes_on_the_results": {"notes": ["Another defect let the crystal relax to a form that is 27 meV per atom lower, so the crystal is unstable at 0 K, and these numbers are for the undistorted form.", "Relaxing moves the nearest atoms: 6 Mo by 0.06 Å outwards on average.", "The vacancy is set against the supercell relaxed without it, which lies 0.20 eV under the undistorted crystal. A learned potential (PET-OMat) finds the crystal itself ready to distort, as DFT does, so DFT started from the undistorted crystal. Other minima weren't looked for, and one may be lower.", "The remaining notes are on the crystal's structure and ground state.", "Another structure of this formula, a measured one (COD 1532798) in space group P6_3mc, lies 27 meV per atom below the crystal."]}, "run_times": {"this_property": ["The learned potential PET-OMat, relaxations of a supercell with a vacancy (63 atoms, 1 defect position): 30 s on 16 vCPUs (AMD EPYC).", "r²SCAN relaxation in a fixed cell, 2 runs (3×3×3 k-mesh): 56 s (64 atoms, 6 steps) and 71 s (63 atoms, 9 steps) on 16 vCPUs (AMD EPYC).", "r²SCAN single point, 5 runs: from 22 s (63 atoms, 3×3×3 k-mesh) to 3.1 min (64 atoms, 6×6×6 k-mesh) on 16 vCPUs (AMD EPYC), summing to 7.2 min.", "r²SCAN single point, 2 runs (4 atoms): 6 s (432 k-points) and 14 s (3,456 k-points) on 4 vCPUs (AMD EPYC).", "Together these used 2.6 vCPU-hours.", "Its runs, timed or not, include those on the perfect crystal, but not any shared ones behind its element's energy."]}}